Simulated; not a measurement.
{"formula": "CrFe2", "space_group": "I4/mmm", "property": "Bader charges", "method": {"name": "r²SCAN, with Bader's analysis of the density", "program": "our DFT code", "known_error": "In our tests on over 100 crystals, our DFT code's and VASP's mean charges of an element differed by 0.01 e in the median, and by about 0.3 e at most, in perchlorates, where our DFT code's match a calculation with all the electrons."}, "notes": ["A Bader charge is not an oxidation state: in a salt it's usually smaller, and in an alloy it also counts how the atoms share the space.", "Our own script averages the atoms' charges, and gives any maximum of the density on a bond between two like atoms of a non-metal or metalloid to those atoms.", "Electrons between the atoms, as in an electride, count as an atom's unless the density has a maximum there.", "The remaining notes are on the crystal's structure and ground state.", "r²SCAN puts the magnetic metals Cr, Fe and Co too low in energy beside many of their compounds, so one that has been made can seem unstable, most of all where that element is among its competing phases.", "r²SCAN can give a metal moments that are too large, or that the real one lacks, and can choose the wrong order."], "caution": "The crystal's structure or ground state is in some doubt; see the notes after the results.", "structure": {"cell": {"a": 2.887, "c": 8.466}, "sites": [["Cr", "2a", 0, 0, 0], ["Fe", "4e", 0, 0, 0.3333]], "relaxed_in": "r²SCAN", "starting_structure": "a calculated one from the Alexandria database"}, "values": {"mean_charges_e": {"Cr": 0.37, "Fe": -0.19}, "mean_basin_volumes_Å3": {"Cr": 11.1, "Fe": 12.1}}, "ground_state": {"method": "r²SCAN", "program": "our DFT code", "energy_above_hull_meV_per_atom": 177, "magnetic_order": "ferrimagnetic", "kind_of_order_is_decided_in_this_method": false}, "notes_on_the_results": {"notes": ["The remaining notes are on the crystal's structure and ground state.", "The magnetic order is undecided, since the lowest states are too close to rank with confidence."]}, "run_times": {"this_property": ["Our DFT code, r²SCAN single point with Bader charges (3 atoms, 6,561 k-points, spin-polarised): 1.8 min on 4 vCPUs (Intel Xeon)."]}}